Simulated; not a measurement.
{"formula": "La4Y3ScSe8", "space_group": "R-3m", "property": "relaxed structure and formation energy", "method": {"name": "r²SCAN+rVV10", "program": "dft"}, "notes": ["A learned potential took the relaxation's first steps, and DFT finished it. No distortion of lower symmetry was looked for, except any that an order of spins or orbitals brings, so the crystal may be unstable against one.", "The hull is built from a list of measured and predicted phases of these elements, in the same method. Most of those were relaxed by a learned potential and then loosely by DFT, which in a few left the potential's cell as it was.", "In our tests the cohesive energies of 22 transition metals missed by 0.4 eV per atom on average, and a compound carries its elements' errors in proportion.", "The states at the Fermi level are averaged over about 0.1 eV.", "A label such as La1 counts that element's sites, in the structure's order.", "Our list of phases has no other structure of this formula, so none was compared."], "structure": {"cell": {"a": 8.214, "c": 20.808}, "sites": [["La", "3a", 0, 0, 0], ["La", "9e", 0.5, 0, 0], ["Y", "9d", 0.5, 0, 0.5], ["Sc", "3b", 0, 0, 0.5], ["Se", "6c", 0, 0, 0.2433], ["Se", "18h", 0.1629, 0.8371, 0.575]], "relaxed_in": "r²SCAN+rVV10", "before_relaxation": {"source": "a calculated one from the Alexandria database", "space_group": "R-3m", "cell": {"a": 8.292, "c": 20.75}, "sites": [["La", "3a", 0, 0, 0], ["La", "9e", 0.5, 0, 0], ["Y", "9d", 0.5, 0, 0.5], ["Sc", "3b", 0, 0, 0.5], ["Se", "6c", 0, 0, 0.2439], ["Se", "18h", 0.1628, 0.8372, 0.5755]]}}, "values": {"formation_energy_eV_per_atom": -2.125, "energy_above_hull_meV_per_atom": 15, "cohesive_energy_eV_per_atom": 5.61, "band_gap_eV": 0.0, "states_at_fermi_level_per_eV_per_atom": 0.51, "unenhanced_sommerfeld_coefficient_mJ_per_K2_per_mol_of_atoms": 1.2, "density_g_per_cm3": 6.14, "volume_Å3_per_atom": 25.33, "magnetic_order": "none", "dimensions_of_bonding": 3, "is_polar": false, "nearest_neighbours_Å": {"Sc–Se": 2.79, "Y–Se": 2.86, "La–Se": 3.02}, "neighbours": {"La1": "6 Se at 3.08 Å [LaSe₆ octahedron, angles 86 to 94°]", "La2": "6 Se at 3.02 Å [LaSe₆ octahedron, angles 83 to 97°]", "Y": "6 Se at 2.86 Å [YSe₆ octahedron, angles 86 to 94°]", "Sc": "6 Se at 2.79 Å [ScSe₆ octahedron]", "Se1": "3 Y at 2.86 Å and 3 La at 3.02 Å", "Se2": "1 Sc at 2.79 Å, 2 Y at 2.86 Å and 3 La (2 at 3.02 and 1 at 3.08 Å)"}, "lowest_mixture_of_other_formulas": [{"formula": "LaYSe2", "space_group": "R-3m", "share_of_atoms": 0.75, "formation_energy_eV_per_atom": -2.164, "structure_is_by_analogy": true}, {"formula": "LaSe", "space_group": "Fm-3m", "share_of_atoms": 0.125, "formation_energy_eV_per_atom": -2.274, "structure_is_from": "the Materials Project"}, {"formula": "ScSe", "space_group": "P6_3/mmc", "share_of_atoms": 0.125, "formation_energy_eV_per_atom": -1.866, "structure_is_by_analogy": true}], "energy_above_that_mixture_meV_per_atom": 15}, "notes_on_the_results": {"notes": ["Through its 6 Se, La1 shares edges with 6 La and 6 Y, and corners with 6 Sc. Through its 6 Se, La2 shares edges with 6 La, 4 Y and 2 Sc, and corners with 6 Y. Through its 6 Se, Y shares edges with 6 La, 4 Y and 2 Sc, and corners with 6 La. Through its 6 Se, Sc shares edges with 6 La and 6 Y, and corners with 6 La.", "The formation energy is relative to double hcp La, hcp Y (ferromagnetic in r²SCAN+rVV10, unlike the real metal; the moments lower that metal by about 40 meV per Y atom), hcp Sc (ferromagnetic in r²SCAN+rVV10, unlike the real metal; the moments lower that metal by about 40 meV per Sc atom) and trigonal Se.", "The ScSe in the mixture lies 33 meV per atom below a measured form, which is in space group Fm-3m (COD 1537916).", "No lower state came from starting with parallel spins."], "on_the_method": {"known_error": "On compounds with a large volume per atom in our tests, it missed measured formation enthalpies by 0.06 eV per atom and volumes by 1.7% on average. Its competing phases and elements may have used any of our builds. Put on one zero, their energies agreed within 0.13 meV per atom in nine of ten, but about one magnetic run in fifty ended in another state."}}, "run_times": {"relaxation_and_ground_state": ["The learned potential PET-MAD, first guess at the structure, which DFT may not use (16 atoms): 10 s on 4 vCPUs (AMD EPYC).", "r²SCAN+rVV10 single point, 2 runs (16 atoms): 20 s (108 k-points, light settings) and 27 s (3×3×3 k-mesh, spin-polarised) on 4 vCPUs (Intel Xeon).", "r²SCAN+rVV10 single point, 3 runs (16 atoms): from 8 s (108 k-points, spin-polarised, light settings) to 13 s (8×8×8 k-mesh) on 16 vCPUs (AMD EPYC), summing to 31 s.", "r²SCAN+rVV10 relaxation, 2 runs (16 atoms): 15 s (98 k-points, 6 steps) and 37 s (8×8×8 k-mesh, 5 steps) on 16 vCPUs (AMD EPYC).", "r²SCAN+rVV10 single point with band energies (16 atoms, 5×5×5 k-mesh, bands at 65 k-points): 17 s on 16 vCPUs (AMD EPYC).", "Together these used 30 vCPU-minutes."]}}